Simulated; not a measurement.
{"formula": "KCl", "space_group": "Fm-3m", "property": "the optical frequencies, with the atoms that move in each", "method": {"name": "lattice dynamics at Γ, starting from the crystal as relaxed in vdW-DF-cx", "program": "VASP 6.6.1", "run_in": "vdW-DF-cx", "as_run": ["VASP calculated the vibrations at Γ from displacements in vdW-DF-cx, for the relaxed crystal."], "in_general": "The harmonic frequencies at the zone centre of the primitive cell are calculated in the ground state's own method and magnetic order, for a metal or an insulator. They leave out the longitudinal shift, anharmonicity and the rest of the zone, so they can't show that a crystal is stable. Against 15 or more crystals' measurements, r²SCAN's and HSE06's highest frequency was typically 2 or 3% off, more if soft. Our DFT code gives the force constants, or VASP the forces on displaced atoms, from which our own scripts take them. The scripts impose the crystal's symmetry and the acoustic sum rule, and find the modes."}, "notes": ["VASP calculated the vibrations at Γ from displacements in vdW-DF-cx, for the relaxed crystal."], "structure": {"cell": {"a": 6.293}, "sites": [["K", "4a", 0, 0, 0], ["Cl", "4b", 0.5, 0.5, 0.5]], "relaxed_in": "vdW-DF-cx", "starting_structure": "a measured one from the Crystallography Open Database"}, "values": {"lowest_optical_vibration_at_Γ_in_cm⁻¹": 139, "highest_vibration_at_Γ_without_the_longitudinal_shift_in_cm⁻¹": 139}, "notes_on_the_results": {"notes": ["Optical vibrations at Γ in cm⁻¹: 139 (×3). Its kinetic energy is 52% Cl and 48% K. In a polar crystal these are the transverse frequencies.", "Each element's frequency in cm⁻¹, if one of its atoms moved in every primitive cell, all in step, with the other atoms held, as a root mean square over sites and directions: K 96 and Cl 101. The root mean square of all the frequencies at Γ, with the three acoustic ones as zero, is 99 cm⁻¹."]}, "run_times": {"this_calculation": ["VASP, vdW-DF-cx forces in one displaced cell for Γ phonons, 2 runs (2 atoms, 5×5×5 k-mesh): 17 to 28 s each on 16 vCPUs."]}}